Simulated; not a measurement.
{"formula": "AgPdAsO6", "space_group": "P-31c", "property": "relaxed structure and formation energy", "method": {"name": "r²SCAN", "program": "dft", "known_error": "On oxides and halides in our tests, it missed measured formation enthalpies by 0.07 eV per atom and volumes by 1% on average. Its competing phases and elements may have used any of our builds. Put on one zero, their energies agreed within 0.13 meV per atom in nine of ten, but about one magnetic run in fifty ended in another state."}, "notes": ["A learned potential took the relaxation's first steps, and DFT finished it. No distortion of lower symmetry was looked for, except any that an order of spins or orbitals brings, so the crystal may be unstable against one.", "The hull is built from a list of measured and predicted phases of these elements, in the same method. Most of those were relaxed by a learned potential and then loosely by DFT, which in a few left the potential's cell as it was.", "In our tests the cohesive energies of 22 transition metals missed by 0.4 eV per atom on average, and a compound carries its elements' errors in proportion.", "Our list of phases has no other structure of this formula, so none was compared.", "r²SCAN can choose the wrong magnetic order, or give one to a crystal that really has none."], "caution": "Some of these results are doubtful; see the notes after them.", "values": {"formation_energy_eV_per_atom": -0.626, "energy_above_hull_meV_per_atom": 92, "cohesive_energy_eV_per_atom": 3.61, "band_gap_eV": 0.23, "gap_is_direct": false, "least_direct_gap_eV": 0.26, "density_g_per_cm3": 6.47, "volume_Å3_per_atom": 10.98, "magnetic_order": "antiferromagnetic", "kind_of_order_is_decided_in_this_method": false, "net_moment_μB_per_formula_unit": 0.0, "dimensions_of_bonding": 3, "is_polar": false, "nearest_neighbours_Å": {"As–O": 1.84, "Pd–O": 1.97, "Ag–O": 2.22}, "neighbours": {"Ag": "6 O at 2.22 Å [AgO₆ octahedron]", "Pd": "6 O at 1.97 Å [PdO₆ octahedron, angles 78 to 94°]", "As": "6 O at 1.84 Å [AsO₆ octahedron, angles 85 to 94°]", "O": "1 As at 1.84 Å, 1 Pd at 1.97 Å (As–O–Pd 99°) and 1 Ag at 2.22 Å"}, "shortest_distances_of_other_pairs_Å": {"Ag–Pd": 3.68}, "lowest_mixture_of_other_formulas": [{"formula": "AgAs2O6", "space_group": "C2/c", "share_of_atoms": 0.444, "formation_energy_eV_per_atom": -1.049, "structure_is_from": "our own calculations"}, {"formula": "AgPd3O6", "space_group": "Cmmm", "share_of_atoms": 0.37, "formation_energy_eV_per_atom": -0.489, "structure_is_from": "OQMD"}, {"formula": "O2", "space_group": "C2/m", "share_of_atoms": 0.099, "formation_energy_eV_per_atom": -0.028, "structure_is_from": "the Materials Project"}, {"formula": "Ag2AsO4", "space_group": "Fddd", "share_of_atoms": 0.086, "formation_energy_eV_per_atom": -0.79, "structure_is_by_analogy": true}], "energy_above_that_mixture_meV_per_atom": 92}, "structure": {"cell": {"a": 5.002, "c": 9.12}, "sites": [["Ag", "2b", 0, 0, 0], ["Pd", "2c", "1/3", "2/3", 0.25], ["As", "2d", "2/3", "1/3", 0.25], ["O", "12i", 0.0197, 0.3772, 0.6353]], "relaxed_in": "r²SCAN", "before_relaxation": {"source": "a calculated one from the Alexandria database", "space_group": "P-31c", "cell": {"a": 5.098, "c": 9.384}, "sites": [["Ag", "2b", 0, 0, 0], ["Pd", "2c", "1/3", "2/3", 0.25], ["As", "2d", "2/3", "1/3", 0.25], ["O", "12i", 0.0188, 0.3802, 0.6361]]}}, "notes_on_the_results": {"notes": ["Through its 6 O, Ag shares corners with 6 Pd and 6 As. Through its 6 O, Pd shares edges with 3 As, and corners with 6 Ag. Through its 6 O, As shares edges with 3 Pd, and corners with 6 Ag.", "The formation energy is relative to fcc Ag, fcc Pd (ferromagnetic in r²SCAN, unlike the real metal; the moments lower that metal by about 10 meV per Pd atom), black As (not its usual form) and O₂ molecules.", "The magnetic order is undecided, since the states that were compared may fill their orbitals differently.", "The band gap is indirect, from L to a point near k = (0.52, −0.1, 0.09). The least direct gap lies at L. Here k is in the reciprocal axes of the conventional cell.", "Without a U, the gap in r²SCAN of a compound with moments on an open d shell can be several times too narrow."]}, "run_times": {"relaxation_and_ground_state": ["The learned potential PET-MAD, first guess at the structure, which DFT may not use (18 atoms): 12 s on 4 vCPUs (Intel Xeon).", "r²SCAN single point, 3 runs (18 atoms): from 13 s (196 k-points, light settings) to 22 s (144 k-points, spin-polarised, light settings) on 4 vCPUs (AMD EPYC), summing to 51 s.", "r²SCAN single point, 16 runs (spin-polarised): from 8 s (18 atoms, 196 k-points, light settings) to 70 s (72 atoms, 48 k-points, light settings) on 16 vCPUs (AMD EPYC), summing to 5.5 min.", "r²SCAN relaxation, 2 runs (18 atoms, 256 k-points, spin-polarised, 6 steps): 21 to 24 s each on 16 vCPUs (AMD EPYC).", "r²SCAN single point with band energies, 3 runs (18 atoms, 256 k-points, spin-polarised): from 15 s (bands at 28 k-points) to 19 s (bands at 106 k-points) on 16 vCPUs, summing to 49 s.", "Together these used 1.9 vCPU-hours."]}}